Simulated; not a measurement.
{"formula": "Ba4Cu3TiO9", "space_group": "Pm-3n", "property": "effective masses", "method": {"name": "r²SCAN without spin–orbit coupling or phonons, as the bare bands' conductivity masses, averaged over each edge's carriers at 300 K", "program": "The DFT code and BoltzTraP2 26.3.1", "known_error": "We have no test on magnets, whose masses depend strongly on the functional."}, "notes": ["The distance to the next band is the least at one k-point, among the states within 0.1 eV of the edge.", "The moments are held in their order, which a real crystal may have lost at 300 K. Another order, even of nearly the same energy, can halve or double a heavy mass.", "The remaining notes are on the crystal's structure and ground state.", "r²SCAN can choose the wrong magnetic order, or give one to a crystal that really has none."], "caution": "Some of these results are doubtful; see the notes after them.", "values": {"electron_mass_mₑ": 1.1, "electron_density_of_states_mass_mₑ": 4.3, "effective_density_of_conduction_states_at_300_K_per_cm3": 2.3e+20, "conduction_bottom_at": "X", "distance_to_the_next_conduction_band_of_its_spin_eV": 0.0, "hole_mass_mₑ": 0.54, "hole_density_of_states_mass_mₑ": 2.6, "effective_density_of_valence_states_at_300_K_per_cm3": 1.1e+20, "valence_top_at": "R", "distance_to_the_next_valence_band_of_its_spin_eV": 0.0}, "structure": {"cell": {"a": 7.876}, "sites": [["Ba", "8e", 0.25, 0.25, 0.25], ["Cu", "6b", 0, 0.5, 0.5], ["Ti", "2a", 0, 0, 0], ["O", "6c", 0.25, 0, 0.5], ["O", "12f", 0.2538, 0, 0]], "relaxed_in": "r²SCAN", "starting_structure": "a calculated one from the Materials Project"}, "ground_state": {"method": "r²SCAN", "program": "dft", "energy_above_hull_meV_per_atom": 23, "magnetic_order": "antiferromagnetic"}, "notes_on_the_results": {"notes": ["Three bands of one spin meet at the valence top, to within 5 meV.", "HSE06 puts the conduction bottom at Γ, so the electrons' masses may differ from these.", "The gap of these bands, 0.71 eV, is well under HSE06's, 2.67, but HSE06 can overstate the gaps of such compounds, so either may be the nearer.", "The remaining notes are on the crystal's structure and ground state.", "Without a U, the gap in r²SCAN of a compound with moments on an open d shell can be several times too narrow."]}, "run_times": {"this_property": ["r²SCAN single point with band energies, 8 runs (34 atoms, 5×5×5 k-mesh, spin-polarised): from 24 s (bands at 12 k-points) to 3.0 min (bands at 160 k-points) on 16 vCPUs, summing to 13 min.", "BoltzTraP2, band interpolation and Boltzmann transport (34 atoms, 12 bands, 554 irreducible k-points): 9 s on 4 vCPUs (AMD EPYC).", "Together these used 3.5 vCPU-hours."]}}